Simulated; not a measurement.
{"formula": "CrRuRh4", "space_group": "C2/m", "property": "magnetocrystalline anisotropy and orbital moments", "method": {"name": "r²SCAN with spin–orbit coupling, in the projected form, by second variation, summed by tetrahedra", "program": "dft", "known_error": "On 20 ferromagnetic metals in our tests, given their measured structures and orders, it had the measured easy direction for 16 and the anisotropy constant within a factor of two for 10, but another order can reverse its sign. r²SCAN has no unique form for spins that can tilt. On 60 random magnets with small cells, in the DFT code but with smearing, older PAW data and coarser k-meshes, the spin–orbit part in its multicollinear form, which we trust less, differed from the projected form's by a median of 21%, and had the other sign for 6. In the projected form, second variation came within 10% of self-consistent runs for 56 of the 58 of those that had both."}, "notes": ["The anisotropy is for 0 K, and includes the dipolar energy. We haven't tested the orbital moments against measurements.", "An element's sites are numbered as they come in the structure.", "The remaining notes are on the crystal's structure and ground state.", "r²SCAN puts the magnetic metals Cr, Fe and Co too low in energy beside many of their compounds, so one that has been made can seem unstable, most of all where that element is among its competing phases.", "r²SCAN can give a metal moments that are too large, or that the real one lacks, and can choose the wrong order."], "structure": {"cell": {"a": 4.624, "b": 8.094, "c": 4.627, "beta": 109.34}, "sites": [["Cr", "2a", 0, 0, 0], ["Ru", "2d", 0, 0.5, 0.5], ["Rh", "4g", 0, 0.3371, 0], ["Rh", "4h", 0, 0.1654, 0.5]], "relaxed_in": "r²SCAN", "starting_structure": "a calculated one from the Alexandria database"}, "values": {"anisotropy_constant_MJ_per_m3": 0.69, "anisotropy_energy_meV_per_magnetic_atom": 0.35, "easy_axis": "[301]", "hard_axis": "b", "direction_is_clear_of_the_k_point_error": true, "spin_magnetisation_T": 0.16, "orbital_moments_μB": {"spins along [301]": {"Cr": 0.01, "Ru": 0.02, "Rh1": 0.033, "Rh2": 0.034}, "spins along c": {"Cr": 0.009, "Ru": 0.017, "Rh1": 0.045, "Rh2": 0.018}}}, "ground_state": {"method": "r²SCAN", "program": "dft", "energy_above_hull_meV_per_atom": 58, "magnetic_order": "ferromagnetic"}, "notes_on_the_results": {"notes": ["Spin–orbit coupling is added to the collinear state by second variation. In r²SCAN the spin moments within atomic spheres are Cr 2.67, Ru −0.33, Rh1 −0.44, Rh2 −0.27 μB. The magnetic atoms are taken to be those of Cr.", "The easiest direction is [301]. Spins along c cost 0.353 meV per magnetic atom more, and along b, the hardest, 0.655. The barrier between the first two is K = 0.69 MJ/m³, to within about 0.05 from the k-points and how they are summed.", "In meV per magnetic atom, the energy along c less that along [301] is made of +0.343 from spin–orbit coupling in second variation with smearing, +0.018 from removing the smearing and −0.008 from the dipolar fields between the atoms (without a sample's shape). Half the change in each element's spin–orbit energy is Cr +0.037, Ru +0.112, Rh +0.196. That splits what two elements cause together equally between them, and would add up to the first part if second order were exact.", "Orbital moments are means over a site's atoms, projected on orthogonalised (Löwdin) atomic orbitals, in second variation, and positive where parallel to the atom's spin.", "The anisotropy field 2|K|/M would be 10.9 T and the hardness 5.85, but no field, magnetic hardness or energy product is given as a value where μ₀M is under 0.2 T.", "The dipolar part is summed over the spin density of the run without spin–orbit coupling. It leaves out each atom's field on itself, taking an atom to be all the points that lie nearest to it.", "In its projected form, r²SCAN sees the spin density only along the direction that is being tested, so a tilt of the spins away from that direction has no exchange field.", "The finest k-mesh has 13,824 points. The directions' energies are summed on it by tetrahedra, which have no smearing but converge more slowly with the k-mesh. The density, the spin and orbital moments and the elements' shares have a Gaussian smearing of 0.1 eV. The PAW data and the cutoff, of 528 eV, are the defaults of the DFT code."]}, "run_times": {"this_property": ["r²SCAN single point (6 atoms, 8×8×8 k-mesh, spin-polarised): 33 s on 4 vCPUs (Intel Xeon).", "NumPy and SciPy, dipolar sum over the spin density: 4 s on 4 vCPUs (Intel Xeon).", "r²SCAN single point with force-theorem magnetic anisotropy, continued from the converged state, 2 runs (6 atoms, 8×8×8 k-mesh, spin-polarised): 5.1 min (16×16×16 k-mesh for the non-self-consistent bands) and 17 min (24×24×24 k-mesh for the non-self-consistent bands) on 4 vCPUs (Intel Xeon).", "Together these used 92 vCPU-minutes."]}}